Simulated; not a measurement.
{"formula": "SrGe3Cl8", "space_group": "Cm", "property": "relaxed structure and formation energy", "method": {"name": "r²SCAN+rVV10", "program": "dft"}, "notes": ["The hull is built from a list of measured and predicted phases of these elements, in the same method. Most of those were relaxed by a learned potential and then loosely by DFT, which in a few left the potential's cell as it was.", "A label such as Ge1 counts that element's sites, in the structure's order.", "Our list of phases has no other structure of this formula, so none was compared.", "The gap of a halide in r²SCAN+rVV10 is typically 25 to 35% too narrow, by our tests."], "caution": "Some of these results are doubtful; see the notes after them.", "values": {"formation_energy_eV_per_atom": -1.336, "energy_above_hull_meV_per_atom": 119, "cohesive_energy_eV_per_atom": 3.39, "band_gap_eV": 2.69, "gap_is_direct": false, "least_direct_gap_eV": 2.72, "density_g_per_cm3": 2.94, "volume_Å3_per_atom": 27.72, "magnetic_order": "none", "dimensions_of_bonding": 3, "is_polar": true, "nearest_neighbours_Å": {"Ge–Cl": 2.27, "Sr–Cl": 2.82}, "neighbours": {"Sr": "8 Cl (6 at 2.82 to 3.13 and 2 at 3.55 Å) [1 more Cl at 4.21 Å]", "Ge1": "4 Cl (1 at 2.28, 1 at 2.38 and 2 at 2.71 Å, the nearest two 88° apart) [GeCl₄, with angles of 88, 92, 102 and 155°; 1 more Cl at 3.18 Å]", "Ge2": "5 Cl (1 at 2.27 and 4 at 2.55 to 2.90 Å)", "Ge3": "4 Cl (1 at 2.33, 1 at 2.49 and 2 at 2.74 Å) [GeCl₄, with angles of 89, 90, 105 and 150°]", "Cl1 and Cl2": "1 Ge at 2.27 to 2.28 Å and 1 Sr at 3.03 to 3.13 Å", "Cl3": "2 Ge at 2.38 and 2.90 Å (106° apart) and 2 Sr at 3.55 Å", "Cl4": "2 Ge at 2.33 and 2.55 Å (134° apart)", "Cl5": "2 Sr at 2.82 Å (140° apart)", "Cl6": "3 Ge (1 at 2.49 and 2 at 2.71 Å)", "Cl7 and Cl8": "2 Ge at 2.66 to 2.74 Å and 1 Sr at 2.94 to 2.98 Å"}, "shortest_distances_of_other_pairs_Å": {"Ge–Ge": 3.99}, "lowest_mixture_of_other_formulas": [{"formula": "GeCl4", "space_group": "P2_1/c", "share_of_atoms": 0.625, "formation_energy_eV_per_atom": -1.155, "structure_is_from": "the Materials Project"}, {"formula": "SrCl2", "space_group": "Pnma", "share_of_atoms": 0.25, "formation_energy_eV_per_atom": -2.932, "structure_is_by_analogy": true}, {"formula": "Ge", "share_of_atoms": 0.125}], "energy_above_that_mixture_meV_per_atom": 119}, "structure": {"cell": {"a": 15.864, "b": 5.293, "c": 10.092, "beta": 128.26}, "sites": [["Sr", "2a", 0, 0, 0], ["Ge", "2a", 0.1215, 0, 0.5847], ["Ge", "2a", 0.3551, 0, 0.1161], ["Ge", "2a", 0.4591, 0, 0.6439], ["Cl", "2a", 0.1434, 0, 0.3818], ["Cl", "2a", 0.173, 0, 0.943], ["Cl", "2a", 0.3115, 0, 0.7909], ["Cl", "2a", 0.3373, 0, 0.35], ["Cl", "2a", 0.5777, 0, 1.0658], ["Cl", "2a", 0.6102, 0, 0.6292], ["Cl", "2a", 0.8576, 0, 0.0942], ["Cl", "2a", 0.9137, 0, 0.641]], "relaxed_in": "r²SCAN+rVV10", "before_relaxation": {"source": "a calculated one from the Alexandria database", "space_group": "Cm", "cell": {"a": 16.971, "b": 5.494, "c": 9.509, "beta": 114.04}, "sites": [["Sr", "2a", 0, 0, 0], ["Ge", "2a", 0.1153, 0, 0.5867], ["Ge", "2a", 0.3173, 0, 0.062], ["Ge", "2a", 0.428, 0, 0.6158], ["Cl", "2a", 0.1025, 0, 0.3289], ["Cl", "2a", 0.166, 0, 0.9569], ["Cl", "2a", 0.2649, 0, 0.6886], ["Cl", "2a", 0.3294, 0, 0.3212], ["Cl", "2a", 0.5002, 0, 0.9333], ["Cl", "2a", 0.5655, 0, 0.5891], ["Cl", "2a", 0.8433, 0, 0.051], ["Cl", "2a", 0.9311, 0, 0.656]]}}, "notes_on_the_results": {"notes": ["DFT reaches this structure both by itself and after a learned potential has taken the relaxation's first steps. No distortion of lower symmetry was looked for, except any that an order of spins or orbitals brings, so the crystal may be unstable against one.", "The crystal's relaxation moved far from the starting structure.", "Through its 8 Cl, Sr shares edges with 2 Sr and 2 Ge, and corners with 6 Ge. Through its 4 Cl, Ge1 shares corners with 3 Sr and 5 Ge (Ge–Cl–Ge 100 to 155°). Through its 5 Cl, Ge2 shares edges with 2 Sr, and corners with 1 Sr and 4 Ge (Ge–Cl–Ge 106 to 169°). Through its 4 Cl, Ge3 shares corners with 2 Sr and 5 Ge (Ge–Cl–Ge 100 to 150°).", "The formation energy is relative to fcc Sr (ferromagnetic in r²SCAN+rVV10, unlike the real metal; the moments lower that metal by about 8 meV per Sr atom), diamond Ge and Cl₂ molecules.", "The SrCl₂ in the mixture lies 9 meV per atom below a measured form, which is in space group Fm-3m (COD 1541509).", "No moments survive from a start with parallel spins.", "The band gap is indirect, from the zone-boundary point k = (0.5, 0.5, 0) to the zone-boundary point k = (0.5, 0.5, −0.5). The least direct gap lies at the zone-boundary point k = (0.5, 0.5, 0). Here k is in the reciprocal axes of the conventional cell."], "on_the_method": {"known_error": "On compounds with a large volume per atom in our tests, it missed measured formation enthalpies by 0.06 eV per atom and volumes by 1.7% on average. Its competing phases and elements may have used any of our builds. Put on one zero, their energies agreed within 0.13 meV per atom in nine of ten, but about one magnetic run in fifty ended in another state."}}, "run_times": {"relaxation_and_ground_state": ["The learned potential PET-MAD, first guess at the structure, which DFT may not use (12 atoms): 11 s on 4 vCPUs (AMD EPYC).", "r²SCAN+rVV10 single point, 2 runs (12 atoms, 24 k-points, spin-polarised): 26 to 27 s each on 4 vCPUs (Intel Xeon).", "r²SCAN+rVV10 relaxation, 6 runs (12 atoms): from 5 s (24 k-points, 2 steps) to 51 s (24 k-points, 22 steps) on 16 vCPUs (Intel Xeon), summing to 2.1 min.", "r²SCAN+rVV10 relaxation (12 atoms, 16 k-points, 8 steps): 39 s on 4 vCPUs (Intel Xeon).", "r²SCAN+rVV10 single point with band energies, 2 runs (12 atoms, 36 k-points): 9 s (bands at 66 k-points) and 13 s (bands at 45 k-points) on 16 vCPUs (AMD EPYC).", "Together these used 47 vCPU-minutes."]}}